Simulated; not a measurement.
{"formula": "Mg5IrAu", "space_group": "P4/mmm", "property": "plasma frequency and Fermi velocity", "method": {"name": "r²SCAN", "program": "The DFT code and BoltzTraP2 26.3.1", "known_error": "In our tests on 28 metals, its plasma frequencies missed the measured ones by 13% in the median and were mostly too high, most of all in the magnets Fe and FeSn, at 1.7 and 2.6 times the measured."}, "notes": ["BoltzTraP2 interpolated the bands from 2370 irreducible k-points. The sums over the Fermi surface are at 300 K, without spin–orbit coupling. The plasma frequency is Drude's, unscreened. All electrons are taken to have one mean free path λ, which isn't calculated. Correlations that make electrons heavier are left out."], "values": {"plasma_frequency_eV": 5.73, "rms_fermi_velocity_1e5_m_per_s": 8.46, "resistivity_times_mean_free_path_1e-16_ohm_m2": 13.5, "lowest_plasma_frequency_eV": 5.25, "highest_plasma_frequency_eV": 5.96, "resistivity_times_mean_free_path_along_best_axis_1e-16_ohm_m2": 12.5, "resistivity_times_mean_free_path_along_worst_axis_1e-16_ohm_m2": 15.9}, "structure": {"cell": {"a": 4.555, "c": 6.444}, "sites": [["Mg", "1a", 0, 0, 0], ["Mg", "4i", 0, 0.5, 0.2819], ["Ir", "1b", 0, 0, 0.5], ["Au", "1c", 0.5, 0.5, 0]], "relaxed_in": "r²SCAN", "starting_structure": "a calculated one from the Alexandria database"}, "ground_state": {"method": "r²SCAN", "program": "dft", "energy_above_hull_meV_per_atom": 51, "magnetic_order": "none"}, "notes_on_the_results": {"notes": ["The plasma frequency is 5.96 eV in the ab plane and 5.25 along c, with a root mean square of 5.73. On their own k-mesh, these sums have 0.34 states per eV and atom at the Fermi level.", "The resistivity times λ is 12.5 × 10⁻¹⁶ Ω m² in the ab plane and 15.9 along c, with a harmonic mean of 13.5."]}, "run_times": {"this_property": ["r²SCAN single point with band energies, 2 runs (7 atoms, 360 k-points): 11 s (bands at 60 k-points) and 11 s (bands at 144 k-points) on 4 vCPUs (AMD EPYC).", "r²SCAN single point with band energies, 8 runs (7 atoms, 360 k-points): from 6 s (bands at 320 k-points) to 15 s (bands at 1,185 k-points) on 16 vCPUs (AMD EPYC), summing to 81 s.", "BoltzTraP2, band interpolation and Boltzmann transport, 5 runs (7 atoms, 6 bands): from 10 s (144 irreducible k-points) to 51 s (2,370 irreducible k-points) on 4 vCPUs (AMD EPYC), summing to 98 s.", "Together these used 30 vCPU-minutes."]}}